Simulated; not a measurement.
{"formula": "Hf4BC2", "space_group": "Cmcm", "property": "optical response and colour of a metal", "method": {"name": "r²SCAN", "program": "dft", "known_error": "In our tests on 21 metals, its reflectance near 633 nm missed the measured one by 4 percentage points in the median, but by 19 to 28 in copper, TiN and AuAl₂, and in an earlier test by 38 in VN."}, "notes": ["The spectrum is that of independent particles, without local fields or spin–orbit coupling. The free electrons' damping isn't calculated, but taken as 0.1 eV. The transitions between bands are smeared by 0.1 eV, and their lifetimes, which would smooth peaks and dips, are left out.", "A reflectance is a flat surface's at normal incidence, and the colour is that of its mirror reflection in daylight. They and ε are means over polarisations. The film is free-standing and has that mean ε, and the sunlight is AM1.5G. The sphere is far smaller than the wavelength, and a value for a range is a mean over photon energy.", "The lowest plasmon is taken as the first energy at which ε₁ rises through zero with an ε₂ under 2, or under 5 if that zero is sharp. The strongest peak of energy loss can lie far higher. Over 8 eV ε₁ often grazes zero, so the plasmon can be many eV wide, and another zero could have counted. Its energy hasn't been tested against measurement."], "structure": {"cell": {"a": 3.304, "b": 10.834, "c": 11.161}, "sites": [["Hf", "4a", 0, 0, 0], ["Hf", "4c", 0, 0.4481, 0.25], ["Hf", "8f", 0, 0.2698, 0.6167], ["B", "4c", 0, 0.1082, 0.25], ["C", "8f", 0, 0.3632, 0.0619]], "relaxed_in": "r²SCAN", "starting_structure": "a calculated one from the Alexandria database"}, "values": {"unscreened_plasma_energy_of_free_electrons_eV": 3.03, "least_unscreened_plasma_energy_over_polarisations_eV": 2.35, "polarisation_of_plasmon_and_onset": "along a", "lowest_plasmon_eV": 19.93, "interband_onset_eV": null, "reflectance_percent": {"450 nm": 39, "550 nm": 47, "633 nm": 47, "650 nm": 47}, "permittivity_at_633_nm": {"ε1": 6.0, "ε2": 17}, "interband_ε2": {"0.5 eV": 51, "0.75 eV": 36, "1 eV": 22, "1.25 eV": 17, "1.5 eV": 14, "2 eV": 17, "3 eV": 10, "5 eV": 9.1}, "colour_CIELAB": {"L*": 74, "a*": -3, "b*": 8, "C*": 8}, "sunlight_absorbed_by_an_opaque_piece_percent": 50, "daylight_through_a_10_nm_film_percent": 29, "width_of_hyperbolic_range_eV": 0.0, "absorption_of_a_small_sphere_in_water_um2_per_um3": {"400 to 700 nm": 16, "700 to 1350 nm": 7.0}, "mean_interband_ε2_from_800_to_2500_nm": 26}, "ground_state": {"method": "r²SCAN", "program": "dft", "energy_above_hull_meV_per_atom": 85, "magnetic_order": "none"}, "notes_on_the_results": {"notes": ["The free electrons' plasma energy is 3.03 eV (3.7 along a, 2.9 along b and 2.3 along c). The plasmon is given for light polarised along a, where the crystal conducts best. That polarisation's ε₁ first rises through zero at 1.09 eV, but with an ε₂ of 15 that is too damped to count as a plasmon. The lowest zero that is sharp, or has little loss, is the plasmon at 19.93 eV.", "Up to 8 eV, the mean ε₂ of the transitions between bands has a local peak of 17 at 2.0 eV. For light polarised along a, the ε₂ of the transitions between bands is already over 1 at 0.3 eV, the lowest energy that is looked at, so no onset is given. A clear window, in which it stays under 1 just above the plasmon, is looked for only where the plasmon lies under 5 eV.", "At 633 nm, by axis, ε is 2.2 + 22i along a, 3.8 + 13i along b and 12 + 17i along c. Depending on the polarisation, it reflects 54% along a, 42% along b and 45% along c, a contrast of 12 points.", "The absorption of a small sphere of it in water has no strong, clear peak between 0.5 and 5 eV, but rises to 47 μm² per μm³ by 5 eV. The sphere's plasmon needs ε₁ near −3.5 and a small ε₂.", "From 0.50 eV to 1.63 eV, ε₁ is negative for one polarisation and positive for another, and that is the widest of several such stretches. But to count as hyperbolic it has to be larger in size than ε₂ in both, and no such range is 0.05 eV wide. Within that stretch it comes nearest at 1.33 eV, where ε is 6.4 + 20i along a, −7.6 + 17i along b and 6.3 + 14i along c."]}, "run_times": {"this_property": ["r²SCAN single point with independent-particle optics (14 atoms, 324 k-points, 219 bands, k·p interpolation between the k-points): 5.6 min on 4 vCPUs (Intel Xeon)."]}}